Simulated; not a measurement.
{"formula": "YMg4Pd2", "space_group": "P4_2/mnm", "property": "optical response and colour of a metal", "method": {"name": "r²SCAN", "program": "dft", "known_error": "In our tests on 21 metals, its reflectance near 633 nm missed the measured one by 4 percentage points in the median, but by 19 to 28 in copper, TiN and AuAl₂, and in an earlier test by 38 in VN."}, "notes": ["The spectrum is that of independent particles, without local fields or spin–orbit coupling. The free electrons' damping isn't calculated, but taken as 0.1 eV. The transitions between bands are smeared by 0.1 eV, and their lifetimes, which would smooth peaks and dips, are left out.", "A reflectance is a flat surface's at normal incidence, and the colour is that of its mirror reflection in daylight. They and ε are means over polarisations. The film is free-standing and has that mean ε, and the sunlight is AM1.5G. The sphere is far smaller than the wavelength, and a value for a range is a mean over photon energy. The dip is the lowest clear local minimum from 390 to 750 nm, and its place is only rough.", "The lowest plasmon is taken as the first energy at which ε₁ rises through zero with an ε₂ under 2, or under 5 if that zero is sharp. The strongest peak of energy loss can lie far higher. Over 8 eV ε₁ often grazes zero, so the plasmon can be many eV wide, and another zero could have counted. Its energy hasn't been tested against measurement."], "structure": {"cell": {"a": 7.992, "c": 4.473}, "sites": [["Y", "2a", 0, 0, 0], ["Mg", "8i", 0.1654, 0.5852, 0], ["Pd", "4f", 0.2641, 0.2641, 0]], "relaxed_in": "r²SCAN", "starting_structure": "a guess, made by putting other elements into a known structure and scaling its cell"}, "values": {"unscreened_plasma_energy_of_free_electrons_eV": 4.69, "least_unscreened_plasma_energy_over_polarisations_eV": 4.23, "polarisation_of_plasmon_and_onset": "along c", "lowest_plasmon_eV": 11.09, "interband_onset_eV": null, "reflectance_percent": {"450 nm": 60, "550 nm": 63, "633 nm": 68, "650 nm": 70}, "permittivity_at_633_nm": {"ε1": -10, "ε2": 11}, "dip_in_reflectance": {"wavelength_nm": 570, "reflectance_percent": 61}, "interband_ε2": {"0.5 eV": 120, "0.75 eV": 58, "1 eV": 35, "1.25 eV": 24, "1.5 eV": 18, "2 eV": 11, "3 eV": 6.8, "5 eV": 4.0}, "plasmonic_quality_−ε1/ε2_at_633_nm": 0.87, "colour_CIELAB": {"L*": 84, "a*": -2, "b*": 4, "C*": 4}, "sunlight_absorbed_by_an_opaque_piece_percent": 29, "daylight_through_a_10_nm_film_percent": 32, "width_of_hyperbolic_range_eV": 0.0, "absorption_of_a_small_sphere_in_water_um2_per_um3": {"400 to 700 nm": 27, "700 to 1350 nm": 3.9}, "mean_interband_ε2_from_800_to_2500_nm": 45}, "ground_state": {"method": "r²SCAN", "program": "dft", "energy_above_hull_meV_per_atom": 46, "magnetic_order": "none"}, "notes_on_the_results": {"notes": ["The free electrons' plasma energy is 4.69 eV (4.2 across c and 5.5 along c). The plasmon is given for light polarised along c, where the crystal conducts best. With the transitions between bands, the lowest plasmon lies at 11.09 eV, where that polarisation's ε₁ rises through zero and ε₂, with the free electrons' part, is 0.71.", "For light polarised along c, the ε₂ of the transitions between bands is already over 1 at 0.3 eV, the lowest energy that is looked at, so no onset is given. A clear window, in which it stays under 1 just above the plasmon, is looked for only where the plasmon lies under 5 eV.", "At 633 nm, by axis, ε is −9.4 + 14i across c and −11 + 6.4i along c. Depending on the polarisation, it reflects 64% across c and 76% along c, a contrast of 12 points.", "The absorption of a small sphere of it in water has no strong, clear peak between 0.5 and 5 eV, but rises to 132 μm² per μm³ by 5 eV. The sphere's plasmon needs ε₁ near −3.5 and a small ε₂."]}, "run_times": {"this_property": ["r²SCAN single point with independent-particle optics (14 atoms, 216 k-points, 202 bands, k·p interpolation between the k-points): 2.9 min on 4 vCPUs (Intel Xeon)."]}}